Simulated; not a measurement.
{"material": "amorphous SiO₂/largely crystalline HfO₂ with an oxide layer of Hg, at 3.6×10¹⁴ cations/cm²", "family": "thinner and thicker dipole layers between amorphous silica and largely crystalline hafnia", "design": {"dopant": "Hg", "codopant": null, "share": 50, "cations": 4}, "added_cations_1e14_per_cm2": {"Hg": 3.63}, "method": "Learned potentials made this structure. NEP89 quenched the two films, and PET-MAD relaxed them, and then, with every mass set to 25 u, melted the middle of the stack at 5000 K, held it at 3200 K for 4.5 ps, cooled it to 1400 K in 9 ps and then to 100 K, and relaxed it. r²SCAN at 500 eV (PAW, Γ point, dipole correction) then relaxed it for up to 12 steps, towards 0.12 eV/Å. Atoms tagged 0 stayed where the potentials put them, and those tagged 2 moved as one body. The undoped stacks' and crystalline oxides' values were calculated beforehand in the DFT code, with the same PAW files. A threshold shift is the vacuum step of a blank, which is the same stack with a layer of HfO₂, less this stack's. The blank's layer has as many cations as this one. What HSE06 adds to the blank is taken from a blank with eight. No cell was tested for whether bonds still join the silica to the hafnia.", "check_against_measurements": "At this dose the method failed its check. With La, Al and Y, mean shifts from the blank were 0.165 V off, where predicting no shift gives 0.166, though the three came out in the measured order. From the stack with no layer, which wasn't the check's zero, they were 0.05 V off. The measured values were interpolated or scaled from other doses, and the other elements and quantities are unchecked at this one. No measured shift was compared for Hg.", "limits": "There is no silicon channel, gate metal or fixed charge, and the layer was put at the interface by hand. The potentials have no explicit long-range electrostatics. PET-MAD's energies favour large dipoles more than r²SCAN's do, so it probably exaggerates differences between layers. The slab's free faces can set its gap. The melt's height is fixed by an assumed volume for each oxide, which the added thickness mostly repeats.", "note": "This is one small glass. Its step scatters from glass to glass by 0.6 to 1.2 V, depending on the layer, so only the mean of many is a prediction. A state's shares are as the DFT code divides it among the atoms, and another division would give other shares.", "zero_of_the_shifts": "The blank only adds HfO₂ to HfO₂, which should shift nothing, yet its vacuum step lies 0.21 ± 0.05 V from that of the stack with no layer, for an unknown cause. So the zero of these shifts is unsure by about that much, and those from the blank were mostly more negative than the measured ones.", "threshold_shift_of_all_cells_V": {"mean": -0.625, "standard_error": 0.087, "cells": 96, "mean_from_the_stack_with_no_layer": -0.365}, "r2SCAN": {"vacuum_step_hafnia_less_silica_eV": 0.492, "slab_gap_eV": 0.724, "highest_filled_state_shares": {"O": 0.95, "Si": 0.0, "Hf": 0.05, "Hg": 0.0}, "lowest_empty_state_shares": {"O": 0.46, "Si": 0.01, "Hf": 0.02, "Hg": 0.5}, "threshold_shift_V": -2.573, "largest_force_left_eV_per_angstrom": 0.87, "dopants": {"Hg": {"effective_coordination_number": 2.44, "oxygen_bond_angstrom": 2.115, "share_of_its_oxygens_on_Si": 0.2, "share_of_its_oxygens_on_Hf": 0.8}}, "Si_O_Si_bridges": 47, "oxygens_on_one_Si": 2, "O_O_bonds": 0}, "structure_from_the_learned_potentials": {"cell_angstrom": [10.5, 10.5, 28.0], "elements": "O O O O O Si O Si O O O O Si O Si O Si O Si O O O O Si O Si Si Si O Si O O O Si O Si Si O Si Si O O Si O O Si O Si O O O O O O O Si Si O O O O Si O O O O O O Si O O Si O Hf O O O O Hf Hf O O Hf O O Hf O O Hf O Hf O O O O O Hf O Hf O O O O O O O Hf O O O Hf Hf Hf O O Hf O Hf Hf O O O Hf Hf Hf O O O O O O Hf Hf Hf O O Hf O O O O O O Hf Hg Hg O O Hg O Hg O", "tags": "00010111010101100110000000010110111000000010110111001100010111111011110112222121121122112121222212112222122121122112121222111122211211121111121211111111", "positions_angstrom": [[1.98, 3.914, 7.952], [7.871, 2.614, 8.07], [5.545, 5.747, 6.574], [5.218, 8.125, 10.445], [4.013, 0.08, 5.994], [2.45, 2.146, 11.311], [3.488, 5.568, 10.204], [0.818, 4.553, 11.751], [9.98, 6.447, 5.192], [8.159, 2.677, 12.926], [4.756, 4.007, 8.342], [5.97, 0.973, 10.997], [0.583, 4.335, 8.682], [7.265, 9.547, 9.82], [4.021, 8.818, 11.282], [0.914, 9.46, 8.932], [7.845, 2.907, 6.455], [1.339, 3.046, 12.056], [2.073, 10.446, 9.491], [8.814, 4.104, 5.934], [8.344, 1.584, 5.62], [6.611, 7.559, 8.251], [1.002, 4.284, 5.539], [5.262, 9.753, 6.61], [1.362, 9.98, 6.418], [8.335, 0.04, 6.142], [10.143, 5.045, 6.033], [7.674, 1.204, 13.508], [5.351, 8.254, 5.987], [5.673, 4.673, 12.352], [8.342, 0.968, 14.919], [2.798, 0.661, 8.246], [9.86, 4.704, 12.415], [7.472, 0.307, 10.816], [3.647, 1.68, 12.297], [9.176, 7.733, 5.831], [5.084, 4.227, 6.772], [10.095, 8.07, 7.128], [2.203, 3.553, 6.364], [0.196, 9.522, 7.483], [6.27, 3.27, 6.204], [4.989, 9.603, 8.197], [5.041, 0.849, 12.355], [9.394, 0.018, 7.397], [8.595, 1.204, 10.086], [4.217, 4.147, 9.84], [2.123, 1.965, 6.059], [3.258, 6.148, 11.722], [8.057, 0.117, 12.322], [5.442, 3.996, 10.889], [6.756, 10.362, 6.481], [8.835, 9.25, 5.213], [3.004, 7.722, 11.844], [4.503, 9.809, 12.45], [10.26, 2.956, 8.855], [2.582, 0.539, 6.646], [6.294, 7.138, 6.704], [3.212, 9.626, 10.197], [7.734, 7.048, 6.023], [4.653, 5.92, 12.496], [8.379, 3.756, 10.477], [8.423, 4.027, 12.08], [7.253, 5.112, 12.414], [1.934, 5.514, 12.398], [1.562, 0.984, 10.612], [10.331, 5.324, 7.635], [3.16, 2.971, 10.129], [0.744, 4.944, 10.162], [8.774, 2.628, 9.391], [5.359, 3.647, 13.538], [3.7, 4.014, 5.956], [6.01, 8.739, 9.183], [8.357, 10.136, 17.816], [1.811, 7.345, 21.28], [5.308, 0.662, 22.808], [0.06, 0.975, 20.981], [5.307, 3.469, 22.746], [5.255, 2.264, 19.144], [8.811, 2.095, 21.275], [5.174, 1.011, 17.345], [3.65, 7.8, 17.078], [1.808, 0.662, 22.803], [3.503, 3.72, 18.674], [5.441, 10.086, 16.015], [5.312, 8.722, 22.754], [5.312, 7.346, 21.284], [5.222, 6.67, 15.39], [10.242, 2.794, 16.965], [3.561, 10.01, 22.379], [2.068, 7.672, 19.178], [0.062, 10.012, 22.377], [0.086, 5.478, 17.442], [3.56, 0.976, 20.987], [8.811, 5.909, 22.805], [5.306, 5.908, 22.807], [7.064, 8.754, 20.802], [4.87, 8.578, 14.886], [0.06, 6.228, 20.985], [1.772, 9.459, 16.125], [5.28, 7.536, 19.138], [1.809, 5.908, 22.801], [3.56, 6.229, 20.985], [1.807, 3.469, 22.74], [7.06, 6.23, 20.992], [6.934, 2.083, 17.083], [3.554, 3.498, 20.79], [0.058, 4.758, 22.37], [5.45, 10.084, 18.753], [0.06, 8.749, 20.799], [3.78, 2.477, 16.944], [8.947, 1.197, 16.828], [3.556, 4.759, 22.371], [5.309, 2.094, 21.278], [8.782, 2.266, 19.08], [3.442, 5.21, 17.163], [7.062, 10.012, 22.383], [6.991, 4.908, 16.976], [1.809, 2.094, 21.272], [7.204, 8.836, 18.677], [1.814, 8.72, 22.749], [8.809, 3.47, 22.744], [0.055, 3.5, 20.787], [1.866, 6.425, 17.647], [5.225, 6.317, 17.386], [8.689, 6.247, 17.401], [8.694, 7.508, 19.109], [7.058, 3.503, 20.792], [7.06, 0.98, 20.994], [8.812, 8.721, 22.757], [1.827, 4.89, 19.066], [2.967, 10.35, 17.546], [7.058, 4.759, 22.376], [7.026, 3.498, 18.653], [3.713, 8.92, 18.752], [8.644, 4.764, 18.836], [8.815, 0.663, 22.805], [0.028, 3.805, 18.714], [1.789, 2.42, 19.125], [5.319, 4.769, 18.825], [8.953, 6.28, 15.436], [6.343, 8.558, 13.569], [3.569, 8.752, 20.798], [0.334, 0.357, 16.127], [8.812, 7.348, 21.285], [10.476, 8.632, 13.444], [7.78, 7.468, 14.381], [6.03, 1.148, 13.588], [0.89, 7.835, 16.571], [1.764, 2.062, 16.557], [6.98, 7.541, 17.189], [6.266, 4.244, 15.205], [2.962, 9.151, 14.624]]}, "structure_after_r2SCAN": {"cell_angstrom": [10.5, 10.5, 28.0], "elements": "O O O O O Si O Si O O O O Si O Si O Si O Si O O O O Si O Si Si Si O Si O O O Si O Si Si O Si Si O O Si O O Si O Si O O O O O O O Si Si O O O O Si O O O O O O Si O O Si O Hf O O O O Hf Hf O O Hf O O Hf O O Hf O Hf O O O O O Hf O Hf O O O O O O O Hf O O O Hf Hf Hf O O Hf O Hf Hf O O O Hf Hf Hf O O O O O O Hf Hf Hf O O Hf O O O O O O Hf Hg Hg O O Hg O Hg O", "tags": "00010111010101100110000000010110111000000010110111001100010111111011110112222121121122112121222212112222122121122112121222111122211211121111121211111111", "positions_angstrom": [[1.98, 3.914, 7.952], [7.871, 2.614, 8.07], [5.545, 5.747, 6.574], [5.224, 8.054, 10.406], [4.013, 0.08, 5.994], [2.569, 2.056, 11.327], [3.452, 5.444, 10.302], [0.836, 4.47, 11.748], [9.98, 6.447, 5.192], [8.255, 2.457, 12.994], [4.756, 4.007, 8.342], [6.089, 0.967, 11.092], [0.583, 4.335, 8.682], [7.26, 9.524, 9.813], [4.069, 8.754, 11.288], [0.914, 9.46, 8.932], [7.845, 2.907, 6.455], [1.516, 3.04, 12.065], [2.099, 10.411, 9.497], [8.814, 4.104, 5.934], [8.344, 1.584, 5.62], [6.611, 7.559, 8.251], [1.002, 4.284, 5.539], [5.262, 9.753, 6.61], [1.362, 9.98, 6.418], [8.335, 0.04, 6.142], [10.143, 5.045, 6.033], [7.837, 0.936, 13.559], [5.351, 8.254, 5.987], [5.672, 4.468, 12.421], [8.557, 0.639, 14.932], [2.798, 0.661, 8.246], [9.889, 4.529, 12.479], [7.551, 0.24, 10.834], [3.735, 1.548, 12.329], [9.176, 7.733, 5.831], [5.084, 4.227, 6.772], [10.095, 8.07, 7.128], [2.203, 3.553, 6.364], [0.196, 9.522, 7.483], [6.27, 3.27, 6.204], [4.989, 9.603, 8.197], [5.159, 0.743, 12.435], [9.394, 0.018, 7.397], [8.654, 1.135, 10.068], [4.261, 4.08, 9.858], [2.123, 1.965, 6.059], [3.255, 6.044, 11.806], [8.171, -0.08, 12.302], [5.506, 3.966, 10.884], [6.756, 10.362, 6.481], [8.835, 9.25, 5.213], [3.124, 7.626, 11.912], [4.63, 9.701, 12.446], [10.26, 2.956, 8.855], [2.582, 0.539, 6.646], [6.294, 7.138, 6.704], [3.194, 9.538, 10.226], [7.734, 7.048, 6.023], [4.559, 5.636, 12.66], [8.393, 3.637, 10.547], [8.44, 3.824, 12.156], [7.262, 4.887, 12.547], [1.815, 5.57, 12.462], [1.612, 0.946, 10.636], [10.331, 5.324, 7.635], [3.279, 2.839, 10.12], [0.735, 4.908, 10.185], [8.786, 2.574, 9.388], [5.383, 3.317, 13.491], [3.7, 4.014, 5.956], [6.008, 8.73, 9.173], [8.476, 9.414, 17.787], [1.969, 6.602, 21.341], [5.466, -0.081, 22.869], [0.218, 0.232, 21.042], [5.465, 2.726, 22.807], [5.384, 1.564, 19.192], [8.969, 1.352, 21.336], [5.308, 0.32, 17.414], [3.758, 7.216, 17.077], [1.966, -0.081, 22.864], [3.668, 3.012, 18.751], [5.493, 9.402, 16.054], [5.47, 7.979, 22.815], [5.469, 6.603, 21.346], [5.356, 6.028, 15.465], [10.445, 2.131, 16.997], [3.719, 9.268, 22.44], [2.192, 7.02, 19.16], [0.22, 9.27, 22.438], [0.219, 4.83, 17.484], [3.718, 0.233, 21.049], [8.969, 5.167, 22.866], [5.464, 5.165, 22.869], [7.222, 8.011, 20.864], [4.811, 7.924, 15.009], [0.218, 5.485, 21.047], [1.957, 8.854, 16.372], [5.421, 6.828, 19.167], [1.967, 5.166, 22.862], [3.718, 5.486, 21.046], [1.965, 2.726, 22.802], [7.218, 5.487, 21.054], [7.054, 1.378, 17.142], [3.712, 2.756, 20.852], [0.216, 4.015, 22.431], [5.641, 9.375, 18.799], [0.218, 8.006, 20.861], [3.942, 1.814, 16.98], [9.073, 0.564, 16.931], [3.714, 4.016, 22.433], [5.467, 1.352, 21.34], [8.953, 1.538, 19.036], [3.615, 4.547, 17.225], [7.22, 9.269, 22.445], [7.164, 4.19, 16.978], [1.967, 1.351, 21.333], [7.359, 8.148, 18.739], [1.971, 7.977, 22.81], [8.967, 2.728, 22.805], [0.213, 2.757, 20.848], [2.033, 5.715, 17.699], [5.403, 5.62, 17.463], [8.822, 5.514, 17.595], [8.88, 6.786, 19.152], [7.216, 2.76, 20.854], [7.218, 0.237, 21.055], [8.97, 7.978, 22.818], [1.992, 4.217, 19.116], [3.156, 9.752, 17.737], [7.216, 4.017, 22.438], [7.16, 2.766, 18.715], [3.894, 8.244, 18.859], [8.785, 4.045, 18.931], [8.973, -0.08, 22.866], [0.222, 3.094, 18.792], [1.935, 1.741, 19.134], [5.498, 4.068, 18.85], [8.999, 5.664, 15.373], [6.247, 7.97, 13.626], [3.727, 8.009, 20.859], [0.443, -0.404, 16.284], [8.969, 6.605, 21.346], [10.811, 6.327, 14.414], [7.664, 6.908, 14.48], [6.184, 0.887, 13.692], [1.061, 7.067, 16.405], [1.926, 1.486, 16.551], [7.172, 6.82, 17.262], [6.324, 3.589, 15.229], [2.923, 8.624, 14.715]]}, "run_times": ["melt and quench of 2 cells with the learned potential PET-MAD, 64 runs (152 atoms): 1,968 to 5,319 s each on 4 vCPUs (AMD EPYC, Intel Xeon).", "r²SCAN relaxation, 122 runs (152 atoms): 125 to 1,780 s each on 16 vCPUs (AMD EPYC, Intel Xeon).", "HSE06 single point, 4 runs (152 atoms): 335 to 426 s each on 16 vCPUs (AMD EPYC)."]}